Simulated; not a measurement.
{"formula": "MgPb2As2", "space_group": "Cmc2_1", "property": "orbital make-up of the electronic states", "method": {"name": "r²SCAN+rVV10, with Löwdin's projections of the states", "program": "our DFT code", "known_error": "In our tests on 61 crystals, our DFT code and VASP agreed within 0.05 eV on a centre and 1 point on a share nine times in ten, but another choice of orbitals often changes a share by 10 to 60% of itself, and typically moves a centre by 0.1 eV, or by 0.3 for an early metal's d and 0.7 for a metal's p."}, "notes": ["Our DFT code projects the states on free atoms' orbitals, made orthogonal by Löwdin's method, and our own script averages over energy, so counts and shares are approximate.", "A shell's centre is the mean energy of the middle 80% of its filled states, over all its element's atoms, and its marks are the means around their 10% and 90% points. Its count includes its share of the bonds, so a formally empty shell has one too.", "Energies are from the valence-band top, and states are counted down to −17 eV. A shell may have gaps between its marks, so its centre is a mean and needn't be a level. Weight in a distant band can pull a mark far out, and the centre too.", "The shares of the highest filled and the lowest empty state are means over any states that are degenerate with them. Those within 0.3 eV can differ, since a flatter band nearby can outweigh that state.", "The rest of the states lies in shells that aren't named, such as most elements' outer s, or in no orbital, as between the atoms. Most metals' empty p shells aren't projected on, so their neighbours' counts and shares take in part of that weight.", "These states are calculated without spin–orbit coupling, which would split Pb 6p, and could mix or swap the make-up of the band edges.", "The remaining notes are on the crystal's structure and ground state.", "Without spin–orbit coupling, the gap in r²SCAN+rVV10 of a compound of Pb, Bi or Po can be far wider than the real one, as it is in PbTe and Bi₂Te₃.", "With spin–orbit coupling a gap in r²SCAN+rVV10 is usually too narrow, so it needn't be nearer the real one than the gap without."], "caution": "The crystal's structure or ground state is in some doubt; see the notes after the results.", "values": {"filled_shells": {"Pb 6s": {"electrons_per_atom": 1.8, "centre_eV": -8.15, "lower_mark_eV": -11.2, "upper_mark_eV": -3.2}, "Pb 6p": {"electrons_per_atom": 2.0, "centre_eV": null, "lower_mark_eV": null, "upper_mark_eV": -1.2}, "As 4s": {"electrons_per_atom": 1.7, "centre_eV": -10.54, "lower_mark_eV": -11.9, "upper_mark_eV": -6.4}, "As 4p": {"electrons_per_atom": 4.1, "centre_eV": -2.45, "lower_mark_eV": -5.7, "upper_mark_eV": -0.9}}, "shares_within_0.3_eV_of_the_valence_band_top_percent": {"As 4p": 59, "Pb 6p": 19, "Pb 6s": 15, "As 4s": 2, "the rest": 5}, "shares_within_0.3_eV_of_the_conduction_band_bottom_percent": {"Pb 6p": 68, "As 4p": 15, "As 4s": 6, "Pb 6s": 5, "the rest": 6}, "shares_of_the_highest_filled_state_percent": {"As 4p": 57, "Pb 6p": 21, "Pb 6s": 14, "As 4s": 1, "the rest": 7}, "shares_of_the_lowest_empty_state_percent": {"Pb 6p": 74, "As 4p": 9, "As 4s": 5, "Pb 6s": 4, "the rest": 7}}, "structure": {"cell": {"a": 4.261, "b": 14.997, "c": 8.491}, "sites": [["Mg", "4a", 0, 0.097, 0], ["Pb", "4a", 0, 0.3224, 0.1834], ["Pb", "4a", 0, 0.4125, 0.8258], ["As", "4a", 0, 0.0255, 0.719], ["As", "4a", 0, 0.2988, 0.5485]], "relaxed_in": "r²SCAN+rVV10", "starting_structure": "a calculated one from the Open Quantum Materials Database"}, "ground_state": {"method": "r²SCAN+rVV10", "program": "our DFT code", "energy_above_hull_meV_per_atom": 55, "magnetic_order": "none"}, "notes_on_the_results": {"notes": ["Part of Pb 6p lies far down, among the s bands, which pull its lower mark down to −10.3 eV, and can pull its centre too, which comes out at −3.54 eV, so neither is given as a value.", "The remaining notes are on the crystal's structure and ground state.", "The crystal's relaxation moved far from the starting structure.", "Spin–orbit coupling takes the ground state's density of states at the Fermi level from 0.00 to 0.03 per eV per atom."]}, "run_times": {"this_property": ["Our DFT code, r²SCAN+rVV10 single point with density of states (10 atoms, 196 k-points, 1,372-point k-mesh for the density of states): 47 s on 16 vCPUs (Intel Xeon)."]}}